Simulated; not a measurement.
{"formula": "GaBi2", "space_group": "P6/mmm", "property": "plasma frequency and Fermi velocity", "method": {"name": "r²SCAN+rVV10", "program": "The DFT code and BoltzTraP2 26.3.1", "known_error": "In our tests on 28 metals, its plasma frequencies missed the measured ones by 13% in the median and were mostly too high, most of all in the magnets Fe and FeSn, at 1.7 and 2.6 times the measured."}, "notes": ["BoltzTraP2 interpolated the bands from 209 irreducible k-points. The sums over the Fermi surface are at 300 K, without spin–orbit coupling. The plasma frequency is Drude's, unscreened. All electrons are taken to have one mean free path λ, which isn't calculated. Correlations that make electrons heavier are left out."], "structure": {"cell": {"a": 5.534, "c": 3.261}, "sites": [["Ga", "1a", 0, 0, 0], ["Bi", "2d", "1/3", "2/3", 0.5]], "relaxed_in": "r²SCAN+rVV10", "starting_structure": "a calculated one from the Alexandria database"}, "values": {"plasma_frequency_eV": 8.33, "rms_fermi_velocity_1e5_m_per_s": 12.8, "resistivity_times_mean_free_path_1e-16_ohm_m2": 9.57, "lowest_plasma_frequency_eV": 8.0, "highest_plasma_frequency_eV": 8.94, "resistivity_times_mean_free_path_along_best_axis_1e-16_ohm_m2": 8.35, "resistivity_times_mean_free_path_along_worst_axis_1e-16_ohm_m2": 10.3}, "ground_state": {"method": "r²SCAN+rVV10", "program": "dft", "energy_above_hull_meV_per_atom": 216, "magnetic_order": "none"}, "notes_on_the_results": {"notes": ["The plasma frequency is 8.00 eV in the ab plane and 8.94 along c, with a root mean square of 8.33. On their own k-mesh, these sums have 0.46 states per eV and atom at the Fermi level.", "The resistivity times λ is 10.3 × 10⁻¹⁶ Ω m² in the ab plane and 8.35 along c, with a harmonic mean of 9.57."]}, "run_times": {"this_property": ["r²SCAN+rVV10 single point with band energies, 3 runs (3 atoms, 588 k-points): from 5 s (bands at 96 k-points) to 7 s (bands at 320 k-points) on 4 vCPUs (AMD EPYC), summing to 18 s.", "BoltzTraP2, band interpolation and Boltzmann transport, 2 runs (3 atoms): 7 s (4 bands, 96 irreducible k-points) and 8 s (5 bands, 209 irreducible k-points) on 4 vCPUs (AMD EPYC).", "Together these used 2.2 vCPU-minutes."]}}